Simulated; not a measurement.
{"formula": "Ce5Sm3N8", "space_group": "R-3m", "property": "band gap", "method": {"name": "HSE06, without phonons or spin–orbit coupling", "program": "our DFT code", "known_error": "In our tests HSE06 left no gap in two magnets that are measured to have one of about 1 eV or more."}, "notes": ["The calculation keeps the crystal's symmetry, so it could miss a gap that needs orbitals or charges to order, or atoms to pair.", "The remaining notes are on the crystal's structure and ground state.", "Sm is calculated as trivalent, with its 4f electrons held in the core, so their moment and levels are left out. Its PAW file is pslibrary's, regenerated with an added f projector that was set by agreement with VASP.", "r²SCAN leaves the 4f electron of trivalent Ce at the Fermi level, which can make an insulator a metal. A partly filled 4f shell has several states in r²SCAN, and a calculation can end in one that is up to 0.1 eV per atom above the lowest.", "r²SCAN can give a metal moments that are too large, or that the real one lacks, and can choose the wrong order."], "caution": "The crystal's structure or ground state is in some doubt; see the notes after the results.", "values": {"band_gap_eV": 0.0, "sizes_of_the_largest_moments_within_atomic_spheres_μB": {"Ce": 0.86}}, "structure": {"cell": {"a": 7.163, "c": 17.557}, "sites": [["Ce", "3a", 0, 0, 0], ["Ce", "3b", 0, 0, 0.5], ["Ce", "9d", 0.5, 0, 0.5], ["Sm", "9e", 0.5, 0, 0], ["N", "6c", 0, 0, 0.2479], ["N", "18h", 0.1656, 0.8344, 0.0842]], "relaxed_in": "r²SCAN", "starting_structure": "a calculated one from the Alexandria database"}, "ground_state": {"method": "r²SCAN", "program": "our DFT code", "energy_above_hull_meV_per_atom": 2, "band_gap_eV": 0.0, "magnetic_order_without_the_4f_moments_of_Sm": "antiferromagnetic", "kind_of_order_is_decided_in_this_method": false}, "notes_on_the_results": {"notes": ["The remaining notes are on the crystal's structure and ground state.", "The magnetic order is undecided, since the lowest states are too close to rank with confidence."]}, "run_times": {"this_property": ["Our DFT code, HSE06 single point with band energies, 2 runs (32 atoms, 32 k-points, bands at 3 k-points, spin-polarised): 27 to 45 min each on 32 vCPUs (Intel Xeon).", "Our DFT code, PBEsol+U single point, 2 runs (32 atoms, 4 k-points, spin-polarised): 74 s to 2.7 min each on 4 vCPUs (Intel Xeon).", "Our DFT code, PBEsol+U search for the lowest filling of the orbitals (32 atoms, 4 k-points, spin-polarised, light settings): 12 min on 4 vCPUs (Intel Xeon).", "Together these used 39 vCPU-hours."]}}